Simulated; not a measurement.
{"formula": "La12AgIn3", "space_group": "P4/mmm", "property": "relaxed structure and formation energy", "method": {"name": "r²SCAN", "program": "dft", "known_error": "On alloys and other crystals with few anions or none in our tests, it missed measured formation enthalpies by 0.05 eV per atom and volumes by 1.5% on average. Its competing phases and elements may have used any of our builds. Put on one zero, their energies agreed within 0.13 meV per atom in nine of ten, but about one magnetic run in fifty ended in another state."}, "notes": ["A learned potential took the relaxation's first steps, and DFT finished it. No distortion of lower symmetry was looked for, except any that an order of spins or orbitals brings, so the crystal may be unstable against one.", "The hull is built from a list of measured and predicted phases of these elements, in the same method. Most of those were relaxed by a learned potential and then loosely by DFT, which in a few left the potential's cell as it was.", "In our tests the cohesive energies of 22 transition metals missed by 0.4 eV per atom on average, and a compound carries its elements' errors in proportion.", "The states at the Fermi level are averaged over about 0.1 eV.", "A label such as La1 counts that element's sites, in the structure's order.", "The formation energy is relative to double hcp La, fcc Ag and tetragonal In.", "Our list of phases has no other structure of this formula, so none was compared."], "caution": "Some of these results are doubtful; see the notes after them.", "structure": {"cell": {"a": 5.086, "c": 20.014}, "sites": [["La", "1a", 0, 0, 0], ["La", "1b", 0, 0, 0.5], ["La", "2g", 0, 0, 0.2441], ["La", "4i", 0, 0.5, 0.1212], ["La", "4i", 0, 0.5, 0.3733], ["Ag", "1c", 0.5, 0.5, 0], ["In", "1d", 0.5, 0.5, 0.5], ["In", "2h", 0.5, 0.5, 0.246]], "relaxed_in": "r²SCAN", "before_relaxation": {"source": "a calculated one from the Alexandria database", "space_group": "P4/mmm", "cell": {"a": 5.061, "c": 20.117}, "sites": [["La", "1a", 0, 0, 0], ["La", "1b", 0, 0, 0.5], ["La", "2g", 0, 0, 0.2471], ["La", "4i", 0, 0.5, 0.1228], ["La", "4i", 0, 0.5, 0.3738], ["Ag", "1c", 0.5, 0.5, 0], ["In", "1d", 0.5, 0.5, 0.5], ["In", "2h", 0.5, 0.5, 0.2471]]}}, "values": {"formation_energy_eV_per_atom": -0.29, "energy_above_hull_meV_per_atom": 38, "cohesive_energy_eV_per_atom": 3.87, "band_gap_eV": 0.0, "states_at_fermi_level_per_eV_per_atom": 1.16, "unenhanced_sommerfeld_coefficient_mJ_per_K2_per_mol_of_atoms": 2.74, "density_g_per_cm3": 6.8, "volume_Å3_per_atom": 32.36, "magnetic_order": "ferrimagnetic", "kind_of_order_is_decided_in_this_method": false, "net_moment_μB_per_formula_unit": 0.37, "dimensions_of_bonding": 3, "is_polar": false, "nearest_neighbours_Å": {"La–Ag": 3.51, "La–La": 3.51, "La–In": 3.56}, "neighbours": {"La1": "8 La at 3.51 Å and 4 Ag at 3.60 Å [cuboctahedron]", "La2, La3 and La5": "8 La at 3.54 to 3.63 Å and 4 In at 3.59 to 3.60 Å [cuboctahedron]", "La4": "8 La (2 at 3.51, 2 at 3.54 and 4 at 3.60 Å), 2 Ag at 3.51 Å and 2 In at 3.56 Å [cuboctahedron]", "Ag": "12 La (8 at 3.51 and 4 at 3.60 Å) [cuboctahedron]", "In1 and In2": "12 La at 3.56 to 3.60 Å [cuboctahedron]"}, "lowest_mixture_of_other_formulas": [{"formula": "La3In", "space_group": "P6_3/mmc", "share_of_atoms": 0.75, "formation_energy_eV_per_atom": -0.392, "structure_is_by_analogy": true}, {"formula": "La2Ag", "space_group": "Pnma", "share_of_atoms": 0.188, "formation_energy_eV_per_atom": -0.181, "structure_is_by_analogy": true}, {"formula": "La", "share_of_atoms": 0.062}], "energy_above_that_mixture_meV_per_atom": 38}, "notes_on_the_results": {"notes": ["The La₃In in the mixture lies 6 meV per atom below a measured form, which is in space group Pm-3m (COD 1538828).", "The magnetic order is undecided, since the lowest states are too close to rank with confidence. DFT often gives a metal weak moments that the real one lacks, so this one's may not be real."]}, "run_times": {"relaxation_and_ground_state": ["The learned potential PET-MAD, first guess at the structure, which DFT may not use (16 atoms): 20 s on 4 vCPUs (AMD EPYC).", "r²SCAN single point, 7 runs (16 atoms): from 22 s (64 k-points, light settings) to 3.9 min (64 k-points, spin-polarised, light settings) on 4 vCPUs (Intel Xeon), summing to 12 min.", "r²SCAN single point, 10 runs (spin-polarised): from 45 s to 4.7 min (both of those: 32 atoms, 32 k-points, light settings) on 16 vCPUs, summing to 27 min.", "r²SCAN relaxation (16 atoms, 72 k-points, spin-polarised, 6 steps): 3.1 min on 16 vCPUs (Intel Xeon).", "r²SCAN single point with band energies (16 atoms, 484 k-points, bands at 62 k-points, spin-polarised): 5.2 min on 16 vCPUs (Intel Xeon).", "Together these used 10 vCPU-hours."]}}